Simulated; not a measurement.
{"formula": "Pd3PtB", "space_group": "Imma", "property": "orbital make-up of the electronic states", "method": {"name": "r²SCAN, with Löwdin's projections of the states", "program": "our DFT code", "known_error": "In our tests on 61 crystals, our DFT code and VASP agreed within 0.05 eV on a centre and 1 point on a share nine times in ten, but another choice of orbitals often changes a share by 10 to 60% of itself, and typically moves a centre by 0.1 eV, or by 0.3 for an early metal's d and 0.7 for a metal's p."}, "notes": ["Our DFT code projects the states on free atoms' orbitals, made orthogonal by Löwdin's method, and our own script averages over energy, so counts and shares are approximate.", "A shell's centre is the mean energy of the middle 80% of its filled states, over all its element's atoms, and its marks are the means around their 10% and 90% points. Its count includes its share of the bonds, so a formally empty shell has one too.", "Energies are from the Fermi level, and states are counted down to −12 eV, or −17 for B 2p. A shell may have gaps between its marks, so its centre is a mean and needn't be a level. Weight in a distant band can pull a mark far out, and the centre too.", "Densities of states are of both spins, and are converged to about 5%, except beside narrow peaks and in dips. Those at the Fermi level are averaged over about 0.1 eV, so beside a steep edge they take in its tail.", "The rest of the states lies in shells that aren't named, such as most elements' outer s, or in no orbital, as between the atoms. Most metals' empty p shells aren't projected on, so their neighbours' counts and shares take in part of that weight.", "These states are calculated without spin–orbit coupling, which would split Pt 5d."], "structure": {"cell": {"a": 6.069, "b": 7.958, "c": 5.702}, "sites": [["Pd", "4e", 0, 0.25, 0.5096], ["Pd", "8g", 0.25, 0.5098, 0.25], ["Pt", "4e", 0, 0.25, 1.0013], ["B", "4c", 0.25, 0.25, 0.25]], "relaxed_in": "r²SCAN", "starting_structure": "a calculated one from the Alexandria database"}, "values": {"filled_shells": {"Pd 4d": {"electrons_per_atom": 9.3, "centre_eV": -2.7, "lower_mark_eV": -5.1, "upper_mark_eV": -0.8}, "Pt 5d": {"electrons_per_atom": 8.9, "centre_eV": -3.48, "lower_mark_eV": -6.0, "upper_mark_eV": -0.9}, "B 2p": {"electrons_per_atom": 2.3, "centre_eV": -5.39, "lower_mark_eV": -6.9, "upper_mark_eV": -2.2}}, "states_at_the_fermi_level_per_eV_per_atom": 0.33, "mean_states_per_eV_per_atom_in_ranges_from_the_fermi_level": {"−1.5 to 0 eV": 1.26, "−0.3 to 0 eV": 0.43, "0 to 0.3 eV": 0.33, "0 to 1.5 eV": 0.3}, "shares_at_the_fermi_level_percent": {"Pd 4d": 52, "Pt 5d": 14, "B 2p": 10, "the rest": 24}, "states_at_the_fermi_level_per_eV_per_atom_of_its_element": {"Pd 4d": 0.28, "Pt 5d": 0.23, "B 2p": 0.16}}, "ground_state": {"method": "r²SCAN", "program": "our DFT code", "energy_above_hull_meV_per_atom": 0, "magnetic_order": "none"}, "notes_on_the_results": {"notes": ["Within 1.5 eV of the Fermi level the density of states, per eV and atom and averaged over about 0.1 eV, is highest (1.74) at −0.70 eV. Within 1.5 eV of the Fermi level it is lowest (0.22) at +1.35 eV."]}, "run_times": {"this_property": ["Our DFT code, r²SCAN single point with density of states (10 atoms, 8×8×8 k-mesh, 14×14×14 k-mesh for the density of states): 34 s on 16 vCPUs (AMD EPYC)."]}}